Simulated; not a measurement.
{"formula": "C18H12CoN2S2", "space_group": "P2_1/c", "property": "electric field gradients and quadrupole couplings", "method": {"name": "r²SCAN+rVV10", "program": "dft", "known_error": "In our tests on 74 crystals, none a known magnet or with a U, 83 quadrupole couplings lay typically 10% from the measured ones, but small ones can be far off, and in four salts with nearly degenerate d orbitals Fe's Mössbauer splittings were mostly 1.6 to 3 times too large."}, "notes": ["The gradients are for atoms at rest. Vzz is the tensor's principal value of largest size. A coupling is the size of eQVzz/h, for the isotope's tabulated quadrupole moment Q (Stone, IAEA, INDC(NDS)-0833, 2021). A site's number counts its element's sites in the structure's order.", "The gradients are those of the magnetic state, whose order, uneven filling of the orbitals or slight distortion can give a site a gradient or an asymmetry that the structure's symmetry forbids. Where it makes a site's atoms differ, the largest is given. An NQR line leaves out the hyperfine field of that order, which would split it.", "Our tests had no ²H, and no ¹⁴N in a molecule. Where water or a CH₃, NH₃ or NH₄ group turns, a measured coupling is an average, and can be far smaller.", "The remaining notes are on the crystal's structure and ground state.", "Without a U, the gap in r²SCAN+rVV10 of a compound with moments on an open d shell can be several times too narrow.", "r²SCAN+rVV10 can choose the wrong magnetic order, or give one to a crystal that really has none."], "caution": "Some of these results are doubtful; see the notes after them.", "values": {"sites": {"N": {"Vzz_1e21_V_per_m2": -6.58, "asymmetry": 0.1, "isotope": "14N", "quadrupole_coupling_size_MHz": 3.25, "highest_NQR_line_MHz": 2.52}, "H1": {"Vzz_1e21_V_per_m2": 2.74, "asymmetry": 0.07, "isotope": "2H", "quadrupole_coupling_size_MHz": 0.19, "highest_NQR_line_MHz": 0.145}, "H2": {"Vzz_1e21_V_per_m2": 2.76, "asymmetry": 0.07, "isotope": "2H", "quadrupole_coupling_size_MHz": 0.191, "highest_NQR_line_MHz": 0.147}, "H3": {"Vzz_1e21_V_per_m2": 2.92, "asymmetry": 0.06, "isotope": "2H", "quadrupole_coupling_size_MHz": 0.202, "highest_NQR_line_MHz": 0.154}, "H4": {"Vzz_1e21_V_per_m2": 2.9, "asymmetry": 0.07, "isotope": "2H", "quadrupole_coupling_size_MHz": 0.2, "highest_NQR_line_MHz": 0.154}, "H5": {"Vzz_1e21_V_per_m2": 2.88, "asymmetry": 0.06, "isotope": "2H", "quadrupole_coupling_size_MHz": 0.199, "highest_NQR_line_MHz": 0.153}, "H6": {"Vzz_1e21_V_per_m2": 2.9, "asymmetry": 0.06, "isotope": "2H", "quadrupole_coupling_size_MHz": 0.2, "highest_NQR_line_MHz": 0.153}, "Co": {"Vzz_1e21_V_per_m2": -15.8, "asymmetry": 0.61, "Vzz_axis": "towards a neighbouring N", "isotope": "59Co", "quadrupole_coupling_size_MHz": 160, "highest_NQR_line_MHz": 33.0}, "C1": {"Vzz_1e21_V_per_m2": 3.86, "asymmetry": 0.14}, "C2": {"Vzz_1e21_V_per_m2": 2.9, "asymmetry": 0.7}, "C3": {"Vzz_1e21_V_per_m2": 2.59, "asymmetry": 0.26}, "C4": {"Vzz_1e21_V_per_m2": 2.76, "asymmetry": 0.19}, "C5": {"Vzz_1e21_V_per_m2": -2.1, "asymmetry": 0.83}, "C6": {"Vzz_1e21_V_per_m2": 2.29, "asymmetry": 0.37}, "C7": {"Vzz_1e21_V_per_m2": -2.33, "asymmetry": 0.76}, "C8": {"Vzz_1e21_V_per_m2": 2.44, "asymmetry": 0.09}, "C9": {"Vzz_1e21_V_per_m2": 2.91, "asymmetry": 0.23}, "S": {"Vzz_1e21_V_per_m2": 17.9, "asymmetry": 0.43, "isotope": "33S", "quadrupole_coupling_size_MHz": 30.0, "highest_NQR_line_MHz": 15.5}}}, "structure": {"cell": {"a": 3.639, "b": 14.725, "c": 12.741, "beta": 92.43}, "sites": [["N", "4e", 0.0698, 0.1159, 0.0917], ["H", "4e", 0.0153, 0.1871, 0.7931], ["H", "4e", 0.1998, 0.6995, 0.514], ["H", "4e", 0.2253, 0.6685, 0.8919], ["H", "4e", 0.3257, 0.2132, 0.4279], ["H", "4e", 0.2945, 0.0505, 0.6629], ["H", "4e", 0.364, 0.5671, 0.0274], ["Co", "2a", 0, 0, 0], ["C", "4e", 0.0343, 0.2418, 0.7365], ["C", "4e", 0.081, 0.6951, 0.4346], ["C", "4e", 0.0975, 0.7313, 0.8654], ["C", "4e", 0.2019, 0.1755, 0.2671], ["C", "4e", 0.2255, 0.1058, 0.1903], ["C", "4e", 0.3487, 0.16, 0.3698], ["C", "4e", 0.4161, 0.0234, 0.2156], ["C", "4e", 0.4437, 0.5115, 0.1825], ["C", "4e", 0.4812, 0.579, 0.1058], ["S", "4e", 0.4816, 0.5559, 0.6162]], "relaxed_in": "r²SCAN+rVV10", "starting_structure": "a measured one from the Crystallography Open Database"}, "ground_state": {"method": "r²SCAN+rVV10", "program": "dft", "energy_above_hull_meV_per_atom": 190, "magnetic_order": "antiferromagnetic"}, "notes_on_the_results": {"notes": ["By Löwdin's projections, Co's d orbitals hold 7.40 electrons, and dxy + dx²−y² − (dxz + dyz)/2 − dz² is −0.42, with z along the axis of Vzz. These counts move charge from anions to cations, so they compare only between sites with like neighbours, and to about 0.03 electron. A positive imbalance makes Vzz more positive, but uneven p orbitals, which aren't counted, often outweigh it.", "Where the asymmetry is near 1, Vzz's sign and axis say little.", "The remaining notes are on the crystal's structure and ground state.", "Started from a learned potential's guess instead, DFT relaxes the crystal into another form, with space group P2_1/c and 9.58 Å³ per atom, which is 7 meV per atom lower, and which the energy above the hull doesn't count."]}, "run_times": {"this_property": ["r²SCAN+rVV10 single point with electric field gradients (140 atoms, 36 k-points, spin-polarised): 4.0 min on 16 vCPUs (AMD EPYC).", "r²SCAN+rVV10 single point (140 atoms, 36 k-points, spin-polarised): 5.8 min on 16 vCPUs (AMD EPYC).", "Together these used 2.6 vCPU-hours."]}}